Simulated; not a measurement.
{"formula": "Pb2TeI2", "space_group": "P-3m1", "property": "refractive index and optical absorption", "method": {"name": "r²SCAN with spin–orbit coupling, by independent particles, with the shift that would give HSE06's gap without the coupling, and without excitons, local fields or phonons", "program": "dft", "known_error": "In our tests it missed 15 measured gaps of compounds of Tl, Pb or Bi by 0.4 eV on average, mostly too low, and eight refractive indices were 4% too high."}, "notes": ["Each transition is smeared by 0.1 eV, which limits how well an onset is placed.", "Local fields would lower the index and the absorption most for light polarised perpendicular to its layers. In our tests on four layered semiconductors, that index less the one within the layers was 0.2 to 0.6 too high, so a large birefringence may be half the real one, and a small one many times too small or of the wrong sign.", "In our tests on five halides of Tl or Pb, HSE06's gap with the coupling was 0.4 to 1.0 eV narrower than the measured one.", "The remaining notes are on the crystal's structure and ground state.", "Without spin–orbit coupling, the gap in r²SCAN+rVV10 of a compound of Pb, Bi or Po can be far wider than the real one, as it is in PbTe and Bi₂Te₃.", "With spin–orbit coupling a gap in r²SCAN+rVV10 is usually too narrow, so it needn't be nearer the real one than the gap without."], "caution": "The crystal's structure or ground state is in some doubt; see the notes after the results.", "structure": {"cell": {"a": 4.573, "c": 10.83}, "sites": [["Pb", "2d", "1/3", "2/3", 0.1746], ["Te", "1a", 0, 0, 0], ["I", "2d", "1/3", "2/3", 0.6524]], "relaxed_in": "r²SCAN+rVV10", "starting_structure": "a calculated one, made by putting other elements into a structure from the Materials Project or the Crystallography Open Database and relaxing it with the learned potential PET-OMat"}, "values": {"refractive_index_at_long_wavelengths": 3.32, "electronic_permittivity": 11.0, "refractive_index_at_589_nm": 4.65, "refractive_index_at_589_nm_by_polarisation": {"across c": 4.79, "along c": 4.39}, "birefringence_at_long_wavelengths": 0.196, "birefringence_at_589_nm": 0.399, "abbe_number": null, "onset_of_direct_absorption_at_1_per_μm_eV": 1.18, "onset_above_band_gap_eV": 0.08, "onset_of_direct_absorption_at_10_per_μm_eV": 2.04, "direct_absorption_at_589_nm_per_μm": 15, "efficiency_of_an_ideal_solar_cell_0.5_μm_thick_by_direct_absorption_percent": 30.3}, "ground_state": {"method": "r²SCAN+rVV10", "program": "dft", "energy_above_hull_meV_per_atom": 8, "magnetic_order": "none"}, "notes_on_the_results": {"notes": ["Every transition is moved up by 0.18 eV, which without the coupling would make the least direct gap 2.00 eV, as in HSE06. The coupling narrows r²SCAN's least direct gap by 0.90 eV, to 0.92 eV, which the shift makes 1.10 eV. It narrows r²SCAN's band gap by 0.90 eV, and the same change turns the 2.00 eV in HSE06 into 1.10 eV.", "Some polarisation reaches 1 per μm at 1.15 eV, and at 1.93 eV all of them do, a spread of 0.78 eV. By axis, it is first reached at 1.15 eV across c and 1.93 eV along c.", "Up to 8 eV, the mean ε₂, smoothed by 0.1 eV, has a peak of 17 at 3.3 eV.", "Light of 589 nm lies above the direct gap, so the index there is the real part of a complex one, which we haven't tested and which can change fast with the wavelength. The mean index doesn't rise from 656 nm to 486, where it is 4.09 and 4.03, so it has no Abbe number.", "Sunlight (AM1.5G) offers 44.2 mA/cm² above the band gap of 1.10 eV, of which a film 500 nm thick on a mirror, with no reflection at its front, absorbs 40.8. With only the radiative loss of a perfect absorber with that gap, a film's efficiency would be 30.3%.", "Without the coupling, by the same functional and shift, absorption would reach 1 per μm at 2.40 eV, which is 0.40 eV above its band gap of 2.00 eV; the spread between polarisations would be 0.18 eV; at 589 nm the absorption would be 0.21 per μm and the index 3.64; a film's efficiency would be 14.4%.", "The remaining notes are on the crystal's structure and ground state.", "The crystal's relaxation moved far from the starting structure."]}, "run_times": {"this_property": ["r²SCAN single point, 2 runs (5 atoms): 9 s (75 k-points) and 15 s (243 k-points) on 4 vCPUs (Intel Xeon).", "r²SCAN single point with band energies, 2 runs (5 atoms, 75 k-points): 8 s (bands at 3 k-points) and 18 s (bands at 51 k-points) on 4 vCPUs (Intel Xeon).", "HSE06 single point with band energies (5 atoms, 75 k-points, bands at 4 k-points): 12 s on 16 vCPUs (AMD EPYC).", "r²SCAN+SOC single point with band energies (5 atoms, 75 k-points, with a search for the band edges over many further k-points): 4 s on 16 vCPUs (AMD EPYC).", "r²SCAN+SOC single point with independent-particle optics (5 atoms, 243 k-points, 6,561-point k-mesh for the optics, 146 bands): 2.5 min on 16 vCPUs (AMD EPYC).", "r²SCAN single point with independent-particle optics (5 atoms, 243 k-points, 6,561-point k-mesh for the optics, 73 bands): 27 s on 16 vCPUs (Intel Xeon).", "r²SCAN single point with independent-particle optics (5 atoms, 108 k-points, 73 bands, k·p interpolation between the k-points): 43 s on 4 vCPUs (Intel Xeon).", "Together these used 57 vCPU-minutes."]}}